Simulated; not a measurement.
{"formula": "PbZrO3", "space_group": "Pm-3m", "property": "Seebeck coefficient against doping and temperature", "of": {"carriers": "holes"}, "method": {"name": "Boltzmann equation at a constant relaxation time, on HSE06's bands with spin–orbit coupling, as our own script fitted them to its levels and r²SCAN's", "program": "The DFT code and BoltzTraP2 26.3.1"}, "notes": ["BoltzTraP2 interpolated the bands from 120 k-points that symmetry leaves distinct, and misses further points near the edges by about 1 meV.", "Each mass is that of one parabolic band with as many holes and the same conductivity or Seebeck coefficient.", "While one sign of carrier conducts, the coefficient depends on how the relaxation time changes with energy, and not on its length. The second set of values has scattering in proportion to the density of states, which in doped crystals missed measurements by more, nearly always falling short, and sometimes had the wrong sign.", "Doping only moves the Fermi level in the static crystal's bands, which is crude at 10²¹ per cm³. Phonon drag and polarons are left out, and whether the crystal can be so doped or so heated isn't calculated.", "The remaining notes are on the crystal's structure and ground state.", "The gap in r²SCAN is typically 20 to 30% too narrow, by our tests.", "With spin–orbit coupling a gap in r²SCAN is usually too narrow, so it needn't be nearer the real one than the gap without."], "caution": "Some of these results are doubtful; see the notes after them.", "structure": {"cell": {"a": 4.16}, "sites": [["Pb", "1a", 0, 0, 0], ["Zr", "1b", 0.5, 0.5, 0.5], ["O", "3c", 0, 0.5, 0.5]], "relaxed_in": "r²SCAN", "starting_structure": "a calculated one from the Materials Project"}, "values": {"net_doping_per_cm3": [1e+18, 1e+19, 1e+20, 1e+21], "seebeck_coefficient_microvolt_per_K": {"300 K": [521, 326, 157, 104], "600 K": [693, 496, 310, 174], "900 K": [790, 593, 398, 224]}, "seebeck_coefficient_with_scattering_by_density_of_states_microvolt_per_K": {"300 K": [457, 262, 89, -43], "600 K": [570, 372, 181, 28], "900 K": [651, 453, 258, 89]}, "conductivity_over_relaxation_time_1e18_per_ohm_m_s": {"300 K": [0.054, 0.53, 5.0, 30], "600 K": [0.036, 0.36, 3.4, 26], "900 K": [0.027, 0.27, 2.6, 23]}, "fermi_level_below_the_valence_band_top_eV": {"300 K": [-0.09, -0.03, 0.05, 0.16], "600 K": [-0.26, -0.14, -0.02, 0.13], "900 K": [-0.48, -0.3, -0.12, 0.07]}, "conductivity_mass_in_electron_masses": {"300 K": [0.52, 0.53, 0.57, 0.95], "600 K": [0.79, 0.79, 0.83, 1.1], "900 K": [1.1, 1.1, 1.1, 1.2]}, "seebeck_mass_in_electron_masses": {"300 K": [1.2, 1.2, 1.4, 3.8], "600 K": [2.3, 2.4, 2.6, 3.8], "900 K": [3.3, 3.3, 3.4, 3.9]}, "highest_power_factor_over_relaxation_time_1e10_W_per_m_K2_s": {"300 K": 32, "600 K": 79, "900 K": 120}, "doping_at_that_power_factor_per_cm3": {"300 K": 1e+21, "600 K": 1e+21, "900 K": 1e+21}, "seebeck_coefficient_at_that_power_factor_microvolt_per_K": {"300 K": 104, "600 K": 174, "900 K": 224}, "gap_of_these_bands_eV": 3.1}, "ground_state": {"method": "r²SCAN", "program": "dft", "energy_above_hull_meV_per_atom": 92, "magnetic_order": "none"}, "notes_on_the_results": {"notes": ["The bands are r²SCAN's, corrected by a fit to HSE06's own levels at 56 k-points. Near the edges the fit misses a point that is left out of it by about 3 meV, on average.", "The bands have a gap of 3.10 eV, against a gap of 2.48 eV in r²SCAN with spin–orbit coupling.", "Within 0.3 eV of their top, the valence bands have maxima at X (3 valleys), at M (3 valleys, 0.15 eV lower), at R (one valley, 0.17 eV lower) and at R (one valley, 0.19 eV lower). Valleys with a barrier of under 15 meV between them count as one.", "The highest power factor is sought among the dopings of 10¹⁷ to 10²¹ per cm³ that give the coefficient the carriers' own sign, and leave the Fermi level within 0.5 eV of the gap. At 300, 600 and 900 K it is still rising at one of those limits.", "The remaining notes are on the crystal's structure and ground state.", "Another structure of this formula, a measured one (COD 2003071) in space group Pbam, lies 58 meV per atom below the crystal."], "on_the_method": {"known_error": "In our only tests with gaps over 1 eV in r²SCAN, on three oxides and TiCoSb, whose gaps reach 2.2 eV, it fell short of all 14 measured coefficients, typically by a third."}}, "run_times": {"this_property": ["r²SCAN+SOC single point with band energies, 5 runs (5 atoms, 128 k-points): from 7 s (bands at 11 k-points) to 11 s (bands at 30 k-points) on 4 vCPUs (AMD EPYC), summing to 42 s.", "r²SCAN+SOC single point with band energies (5 atoms, 128 k-points, bands at 113 k-points): 6 s on 16 vCPUs (AMD EPYC).", "Gaussian-process model of a hybrid's correction to the bands, 3 runs: 1 s each on 4 vCPUs (AMD EPYC), summing to 3 s.", "HSE06+SOC single point with band energies, 2 runs (5 atoms, 5×5×5 k-mesh, light settings): 33 s (bands at 20 k-points) and 34 s (bands at 26 k-points) on 16 vCPUs (AMD EPYC).", "BoltzTraP2, band interpolation and Boltzmann transport (5 atoms, 5 bands, 120 irreducible k-points): 10 s on 4 vCPUs (AMD EPYC).", "BoltzTraP2, band interpolation and search for valleys (5 atoms, 5 bands, 120 irreducible k-points): 9 s on 4 vCPUs (AMD EPYC).", "Together these used 24 vCPU-minutes."]}}